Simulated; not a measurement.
{"formula": "ZnSb4(NH3)6S7", "space_group": "P-1", "property": "Mössbauer parameters", "of": {"nucleus": "121Sb"}, "method": {"name": "r²SCAN+rVV10", "program": "dft", "known_error": "In our tests its isomer shifts missed 16 measured ones by 0.5 mm/s on average, and its quadrupole couplings missed 83 measured ones of various elements, three of them Sb's, by 10% in the median."}, "notes": ["The parameters are for atoms at rest. Velocities are for the γ ray of 37.13 keV. The coupling is eQVzz, for the ground level's tabulated quadrupole moment Q of −543 mb (Stone, IAEA, INDC(NDS)-0833, 2021). A site's number counts its element's sites in the structure's order.", "The isomer shift is against InSb, from the density at the nucleus by a straight line that is fitted to the measured shifts of 16 sites. In our tests that line put InSb itself at +0.47 mm/s, and not at zero. How well it ranks similar crystals hasn't been tested.", "Spin–orbit coupling is left out, which can move the gradients at and beside Sb. In our tests it moved some heavy elements' by next to nothing, and Bi's in Bi₂Se₃ by over half.", "The remaining notes are on the crystal's structure and ground state.", "The gap in r²SCAN+rVV10 is typically 20 to 30% too narrow, by our tests."], "values": {"sites": {"Sb1": {"isomer_shift_mm_per_s": -4.98, "quadrupole_coupling_mm_per_s": 9.67, "Vzz_1e21_V_per_m2": -22.1, "asymmetry": 0.06, "Vzz_axis": "at 38° to its shortest bond (to S)"}, "Sb2": {"isomer_shift_mm_per_s": -4.9, "quadrupole_coupling_mm_per_s": 9.97, "Vzz_1e21_V_per_m2": -22.7, "asymmetry": 0.47, "Vzz_axis": "at 37° to its shortest bond (to S)"}, "Sb3": {"isomer_shift_mm_per_s": -2.81, "quadrupole_coupling_mm_per_s": 13.18, "Vzz_1e21_V_per_m2": -30.1, "asymmetry": 0.39, "Vzz_axis": "at 40° to its shortest bond (to S)"}, "Sb4": {"isomer_shift_mm_per_s": -3.97, "quadrupole_coupling_mm_per_s": 11.71, "Vzz_1e21_V_per_m2": -26.7, "asymmetry": 0.41, "Vzz_axis": "at 47° to its shortest bond (to S)"}}, "mean_isomer_shift_mm_per_s": -4.17}, "structure": {"cell": {"a": 7.16, "b": 11.677, "c": 12.421, "alpha": 104.56, "beta": 89.63, "gamma": 99.84}, "sites": [["Zn", "2i", 0.17, 0.2453, 0.3397], ["Sb", "2i", 0.1864, 0.216, 0.815], ["Sb", "2i", 0.2626, 0.5238, 1.0025], ["Sb", "2i", 0.2839, 0.7016, 0.2865], ["Sb", "2i", 0.3772, 0.8851, 0.0635], ["N", "2i", -0.0069, 0.3736, 0.3124], ["N", "2i", 0.0883, 0.8644, 0.6249], ["N", "2i", 0.1366, 0.1481, 0.1628], ["N", "2i", 0.2091, 0.3485, 0.5111], ["N", "2i", 0.3493, 0.1233, 0.372], ["N", "2i", 0.4279, 0.3593, 0.3076], ["H", "2i", 0.0664, 0.1923, 0.1198], ["H", "2i", 0.0503, 0.6293, 0.7664], ["H", "2i", 0.0676, 0.9341, 0.5937], ["H", "2i", 0.0658, 0.4585, 0.3456], ["H", "2i", 0.122, 0.3109, 0.5629], ["H", "2i", 0.1245, 0.6353, 0.6418], ["H", "2i", 0.0624, 0.0629, 0.1471], ["H", "2i", 0.1611, 0.8124, 0.5666], ["H", "2i", 0.1772, 0.8998, 0.6932], ["H", "2i", 0.1849, 0.4336, 0.5203], ["H", "2i", 0.2645, 0.1451, 0.1269], ["H", "2i", 0.2768, 0.0408, 0.3744], ["H", "2i", 0.3452, 0.3562, 0.5401], ["H", "2i", 0.4167, 0.4481, 0.332], ["H", "2i", 0.4478, 0.1068, 0.3132], ["H", "2i", 0.4237, 0.1583, 0.4461], ["H", "2i", 0.4673, 0.651, 0.6424], ["H", "2i", 0.4731, 0.3427, 0.2281], ["S", "2i", 0.0336, 0.6481, 0.9799], ["S", "2i", 0.0579, 0.8429, 0.3471], ["S", "2i", 0.2806, 0.4235, 0.8005], ["S", "2i", 0.3048, 0.6394, 0.4513], ["S", "2i", 0.344, 0.9483, 0.8864], ["S", "2i", 0.4362, 0.1329, 0.6915], ["S", "2i", 0.4663, 0.2835, 0.0151]], "relaxed_in": "r²SCAN+rVV10", "starting_structure": "a calculated one from the Materials Project"}, "ground_state": {"method": "r²SCAN+rVV10", "program": "dft", "energy_above_hull_meV_per_atom": 0, "magnetic_order": "none"}, "notes_on_the_results": {"notes": ["By Löwdin's projections, Sb2's valence shell holds 1.82 s and 2.45 p electrons, of which the p orbital along the axis of Vzz holds 0.94 electrons, and the two across it 0.76 each on average; Sb3's valence shell holds 1.75 s and 2.55 p electrons, of which the p orbital along the axis of Vzz holds 1.04 electrons, and the two across it 0.75 each on average; Sb4's valence shell holds 1.80 s and 2.49 p electrons, of which the p orbital along the axis of Vzz holds 1.02 electrons, and the two across it 0.73 each on average. These counts move charge from anions to cations, so they compare only between sites with like neighbours, and to about 0.03 electron. In our tests such counts followed large changes of a gradient, but not always those of about 10%. In a few test crystals an s electron was worth about −19 mm/s of shift, and a p electron +1."]}, "run_times": {"this_property": ["r²SCAN+rVV10 single point with electric field gradients (72 atoms, 48 k-points): 48 s on 16 vCPUs (AMD EPYC).", "r²SCAN+rVV10 single point (72 atoms, 48 k-points): 84 s on 16 vCPUs (AMD EPYC).", "Together these used 35 vCPU-minutes."]}}